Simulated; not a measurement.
{"material": "amorphous SiO₂/largely crystalline HfO₂ with an oxide layer of 75% Ca and 25% W", "family": "dipole layers between amorphous silica and largely crystalline hafnia", "design": {"dopant": "W", "codopant": "Ca", "share": 75}, "added_cations_1e14_per_cm2": {"Ca": 5.44, "W": 1.81}, "method": "Learned potentials made this structure. NEP89 quenched the two films, and PET-MAD relaxed them, and then, with every mass set to 25 u, melted the middle of the stack at 5000 K, held it at 3200 K for 4.5 ps, cooled it to 1400 K in 9 ps and then to 100 K, and relaxed it. r²SCAN at 500 eV (PAW, Γ point, dipole correction) then relaxed it for up to 12 steps, towards 0.12 eV/Å. Atoms tagged 0 stayed where the potentials put them, and those tagged 2 moved as one body. The undoped stacks' and crystalline oxides' values were calculated beforehand in the DFT code, with the same PAW files. A threshold shift is the vacuum step of a blank, which is the same stack with a layer of HfO₂, less this stack's.", "check_against_measurements": "This method missed its check: for six elements, differences between mean shifts were 0.32 V off, where 0.25 was allowed and predicting no change gives 0.44. That supports a large change's direction, and not its size. The other quantities are unchecked. No measured shift was compared for Ca. No measured shift was compared for W.", "limits": "There is no silicon channel, gate metal or fixed charge, and the layer was put at the interface by hand. The potentials have no explicit long-range electrostatics. PET-MAD's energies favour large dipoles more than r²SCAN's do, so it probably exaggerates differences between layers. The slab's free faces can set its gap. The melt's height is fixed by an assumed volume for each oxide, which the added thickness mostly repeats.", "note": "This is one small glass. Its step scatters from glass to glass by 0.6 to 1.2 V, depending on the layer, so only the mean of many is a prediction. A state's shares are as the DFT code divides it among the atoms, and another division would give other shares.", "zero_of_the_shifts": "The blank only adds HfO₂ to HfO₂, which should shift nothing, yet its vacuum step lies 0.26 ± 0.05 V from that of the stack with no layer, for an unknown cause. So the zero of these shifts is unsure by about that much, and those from the blank were mostly more negative than the measured ones.", "threshold_shift_of_all_cells_V": {"mean": -0.67, "standard_error": 0.084, "cells": 128, "mean_from_the_stack_with_no_layer": -0.406}, "r2SCAN": {"vacuum_step_hafnia_less_silica_eV": -0.442, "slab_gap_eV": 3.155, "highest_filled_state_shares": {"O": 0.94, "Si": 0.02, "Hf": 0.01, "Ca": 0.03, "W": 0.0}, "lowest_empty_state_shares": {"O": 0.43, "Si": 0.0, "Hf": 0.02, "Ca": 0.01, "W": 0.54}, "threshold_shift_V": -0.848, "largest_force_left_eV_per_angstrom": 0.214, "dopants": {"Ca": {"effective_coordination_number": 4.77, "oxygen_bond_angstrom": 2.348, "share_of_its_oxygens_on_Si": 0.46, "share_of_its_oxygens_on_Hf": 0.5}, "W": {"effective_coordination_number": 4.47, "oxygen_bond_angstrom": 1.829, "share_of_its_oxygens_on_Si": 0.0, "share_of_its_oxygens_on_Hf": 0.56}}, "Si_O_Si_bridges": 43, "oxygens_on_one_Si": 10, "O_O_bonds": 0}, "structure_from_the_learned_potentials": {"cell_angstrom": [10.5, 10.5, 29.0], "elements": "O Si O Si O O O Si Si Si Si O O O O O O O Si O O O O O O O O Si Si O O O Si Si Si Si O O O O O Si O Si Si O O Si O O O Si Si Si O O Si O O O O O O O O O O Si Si O O Si O O O Hf Hf O O O O Hf Hf O O Hf O O O Hf Hf O Hf O O O O O O Hf Hf Hf O Hf Hf O O O O O O O O O Hf Hf Hf O O O O Hf Hf O O O Hf O O Hf O Hf Hf O Hf O O O O Hf O O O O O Ca O O O O Ca O O O O O Ca Ca Ca Ca W O O W", "tags": "00011100100010000111001100100010110000110000111000011111110011111011111012211122112222122111112111222211121111111112222122222211112121212212222211111111111111111111", "positions_angstrom": [[5.39, 8.342, 5.805], [2.246, 3.444, 5.889], [2.34, 6.485, 7.873], [3.561, 8.883, 10.94], [9.14, 5.146, 10.703], [4.395, 2.159, 10.414], [1.194, 2.421, 5.172], [0.856, 8.887, 6.388], [8.929, 4.061, 9.451], [4.861, 2.137, 6.504], [2.404, 6.354, 6.244], [0.125, 1.775, 7.497], [9.528, 9.105, 10.632], [1.341, 10.381, 5.95], [5.27, 7.155, 8.121], [6.27, 3.005, 6.516], [5.158, 4.375, 8.364], [3.149, 4.192, 9.94], [2.909, 1.495, 10.656], [5.832, 5.738, 13.012], [3.773, 2.955, 5.597], [7.704, 4.504, 8.4], [10.424, 7.083, 12.055], [1.265, 9.09, 17.884], [3.962, 6.274, 5.875], [1.108, 8.76, 7.985], [2.512, 7.994, 10.093], [6.443, 4.4, 7.368], [5.823, 9.786, 6.419], [7.312, 9.922, 5.83], [7.636, 0.296, 10.378], [1.628, 7.661, 5.649], [4.8, 4.745, 13.73], [6.661, 2.116, 13.821], [0.986, 2.712, 8.477], [5.941, 8.342, 8.976], [6.418, 5.698, 6.376], [5.719, 9.681, 8.048], [3.05, 10.431, 10.924], [9.645, 9.221, 13.452], [4.353, 1.982, 8.055], [0.433, 1.247, 5.993], [5.031, 0.62, 5.945], [8.786, 10.09, 6.383], [9.316, 8.331, 12.123], [5.066, 8.586, 10.353], [3.65, 8.508, 12.506], [1.553, 7.498, 8.887], [9.752, 8.802, 6.12], [9.444, 0.815, 5.531], [1.853, 4.984, 5.554], [2.58, 4.048, 11.477], [0.088, 5.946, 10.939], [3.1, 8.879, 14.104], [7.916, 7.568, 12.256], [2.768, 3.034, 17.777], [8.217, 1.591, 11.216], [8.296, 2.732, 10.034], [0.121, 3.906, 9.124], [8.699, 10.322, 7.998], [7.512, 8.305, 9.282], [5.573, 3.325, 14.039], [8.023, 2.558, 14.621], [0.365, 6.629, 9.513], [1.806, 1.734, 9.477], [2.088, 3.343, 7.488], [1.223, 4.951, 11.568], [8.425, 9.665, 9.53], [4.28, 3.23, 9.144], [9.613, 1.438, 11.905], [7.03, 2.104, 12.232], [5.295, 6.881, 6.519], [4.297, 0.124, 17.016], [7.692, 0.595, 23.824], [7.363, 9.345, 22.011], [10.186, 2.231, 19.727], [5.901, 9.954, 15.891], [1.001, 7.671, 20.087], [10.132, 0.6, 23.773], [4.835, 9.352, 21.815], [7.408, 5.494, 15.504], [8.821, 1.964, 16.352], [1.001, 4.095, 22.3], [2.44, 4.094, 23.826], [4.882, 7.6, 23.773], [8.837, 5.846, 23.4], [7.262, 8.598, 15.107], [7.691, 4.095, 23.828], [2.114, 2.345, 22.012], [1.968, 9.392, 19.682], [7.903, 9.464, 19.338], [9.867, 5.435, 14.337], [4.636, 6.518, 19.637], [6.411, 0.446, 20.163], [2.441, 0.594, 23.826], [5.046, 2.168, 18.88], [9.146, 9.12, 17.765], [6.41, 4.202, 20.252], [7.364, 2.347, 22.013], [3.586, 5.845, 23.401], [3.587, 9.344, 23.4], [6.251, 4.097, 22.301], [0.209, 2.172, 17.678], [7.694, 5.768, 19.582], [7.04, 2.432, 19.384], [2.113, 9.345, 22.011], [6.401, 9.356, 18.044], [6.355, 7.396, 20.254], [5.985, 0.769, 14.364], [1.276, 3.482, 19.929], [3.144, 0.641, 19.731], [8.892, 5.972, 17.918], [7.778, 0.291, 16.287], [8.8, 7.629, 19.76], [3.339, 2.854, 19.813], [1.0, 0.596, 22.3], [8.837, 2.346, 23.401], [10.132, 4.101, 23.77], [10.086, 2.352, 21.816], [3.717, 4.768, 19.621], [7.692, 7.595, 23.825], [1.001, 7.596, 22.298], [8.837, 9.345, 23.4], [2.441, 7.594, 23.824], [10.085, 9.355, 21.814], [10.085, 5.854, 21.815], [4.82, 10.43, 18.918], [2.419, 10.336, 14.251], [0.718, 0.51, 20.221], [10.317, 7.537, 18.342], [2.114, 5.844, 22.011], [9.057, 9.287, 15.587], [6.251, 7.596, 22.3], [8.613, 0.967, 19.216], [6.25, 0.595, 22.299], [3.821, 8.448, 19.303], [7.364, 5.845, 22.014], [10.132, 7.6, 23.771], [9.876, 7.383, 16.1], [3.586, 2.344, 23.402], [4.836, 2.351, 21.817], [4.881, 4.1, 23.773], [4.882, 0.597, 23.772], [4.835, 5.854, 21.816], [9.67, 3.98, 16.519], [1.963, 0.269, 16.451], [3.488, 4.609, 12.681], [4.572, 8.824, 14.831], [2.28, 2.454, 11.847], [1.551, 3.665, 15.52], [8.004, 5.36, 12.875], [7.262, 2.782, 17.436], [8.763, 3.712, 19.62], [1.08, 5.532, 17.599], [4.135, 5.164, 15.119], [2.122, 7.734, 14.561], [1.863, 5.675, 14.315], [5.969, 7.97, 13.217], [0.486, 0.635, 13.339], [5.517, 4.247, 16.743], [1.201, 3.778, 17.224], [10.221, 0.546, 15.533], [6.016, 5.873, 18.318], [9.086, 5.651, 15.958]]}, "structure_after_r2SCAN": {"cell_angstrom": [10.5, 10.5, 29.0], "elements": "O Si O Si O O O Si Si Si Si O O O O O O O Si O O O O O O O O Si Si O O O Si Si Si Si O O O O O Si O Si Si O O Si O O O Si Si Si O O Si O O O O O O O O O O Si Si O O Si O O O Hf Hf O O O O Hf Hf O O Hf O O O Hf Hf O Hf O O O O O O Hf Hf Hf O Hf Hf O O O O O O O O O Hf Hf Hf O O O O Hf Hf O O O Hf O O Hf O Hf Hf O Hf O O O O Hf O O O O O Ca O O O O Ca O O O O O Ca Ca Ca Ca W O O W", "tags": "00011100100010000111001100100010110000110000111000011111110011111011111012211122112222122111112111222211121111111112222122222211112121212212222211111111111111111111", "positions_angstrom": [[5.39, 8.342, 5.805], [2.246, 3.444, 5.889], [2.34, 6.485, 7.873], [3.56, 8.886, 10.912], [9.097, 5.117, 10.657], [4.406, 2.174, 10.403], [1.194, 2.421, 5.172], [0.856, 8.887, 6.388], [8.938, 4.032, 9.404], [4.861, 2.137, 6.504], [2.404, 6.354, 6.244], [0.125, 1.775, 7.497], [9.547, 9.115, 10.549], [1.341, 10.381, 5.95], [5.27, 7.155, 8.121], [6.27, 3.005, 6.516], [5.158, 4.375, 8.364], [3.125, 4.182, 9.901], [2.93, 1.506, 10.645], [5.806, 5.685, 12.908], [3.773, 2.955, 5.597], [7.704, 4.504, 8.4], [10.457, 7.115, 11.947], [1.174, 9.378, 17.567], [3.962, 6.274, 5.875], [1.108, 8.76, 7.985], [2.508, 7.988, 10.083], [6.443, 4.4, 7.368], [5.823, 9.786, 6.419], [7.312, 9.922, 5.83], [7.579, 0.251, 10.348], [1.628, 7.661, 5.649], [4.715, 4.749, 13.601], [6.499, 2.206, 13.497], [0.986, 2.712, 8.477], [5.941, 8.342, 8.976], [6.418, 5.698, 6.376], [5.719, 9.681, 8.048], [3.058, 10.436, 10.884], [9.673, 9.293, 13.286], [4.353, 1.982, 8.055], [0.433, 1.247, 5.993], [5.031, 0.62, 5.945], [8.786, 10.09, 6.383], [9.325, 8.327, 12.03], [5.068, 8.588, 10.342], [3.623, 8.471, 12.454], [1.553, 7.498, 8.887], [9.752, 8.802, 6.12], [9.444, 0.815, 5.531], [1.853, 4.984, 5.554], [2.517, 4.069, 11.429], [0.04, 5.934, 10.874], [3.079, 8.933, 14.014], [7.943, 7.54, 12.18], [2.641, 3.051, 17.399], [8.152, 1.612, 11.071], [8.376, 2.612, 9.8], [0.121, 3.906, 9.124], [8.699, 10.322, 7.998], [7.514, 8.282, 9.245], [5.254, 3.222, 13.7], [7.792, 2.838, 14.296], [0.337, 6.617, 9.447], [1.81, 1.733, 9.473], [2.088, 3.343, 7.488], [1.128, 4.896, 11.47], [8.41, 9.65, 9.498], [4.275, 3.234, 9.136], [9.495, 1.504, 11.856], [6.931, 2.278, 11.924], [5.295, 6.881, 6.519], [4.256, 0.399, 16.652], [7.552, 0.832, 23.452], [7.224, 9.582, 21.639], [10.095, 2.465, 19.354], [5.869, 10.099, 15.611], [0.914, 7.92, 19.737], [9.993, 0.837, 23.401], [4.695, 9.589, 21.443], [7.549, 5.838, 15.186], [8.683, 2.199, 15.977], [0.862, 4.332, 21.928], [2.301, 4.331, 23.454], [4.742, 7.837, 23.401], [8.698, 6.082, 23.028], [7.256, 8.763, 14.882], [7.552, 4.332, 23.456], [1.975, 2.582, 21.64], [1.898, 9.642, 19.348], [7.769, 9.699, 19.092], [9.987, 5.586, 14.13], [4.582, 6.749, 19.216], [6.267, 0.678, 19.821], [2.302, 0.831, 23.454], [4.952, 2.425, 18.523], [9.045, 9.43, 17.523], [6.288, 4.444, 19.883], [7.224, 2.584, 21.64], [3.446, 6.082, 23.029], [3.447, 9.581, 23.028], [6.112, 4.334, 21.929], [0.094, 2.271, 17.332], [7.654, 5.965, 19.245], [6.954, 2.648, 19.092], [1.974, 9.582, 21.639], [6.317, 9.591, 17.73], [6.237, 7.656, 19.896], [5.987, 0.768, 13.965], [1.19, 3.732, 19.581], [3.061, 0.894, 19.38], [9.036, 6.136, 17.684], [7.697, 0.518, 15.966], [8.67, 7.861, 19.447], [3.204, 3.058, 19.462], [0.861, 0.832, 21.928], [8.698, 2.583, 23.029], [9.993, 4.338, 23.398], [9.947, 2.59, 21.444], [3.706, 4.956, 19.005], [7.553, 7.832, 23.453], [0.862, 7.833, 21.926], [8.697, 9.582, 23.028], [2.302, 7.831, 23.452], [9.946, 9.592, 21.442], [9.946, 6.091, 21.442], [4.724, 10.664, 18.544], [2.443, 10.412, 14.044], [0.642, 0.76, 19.861], [10.189, 7.871, 18.062], [1.974, 6.081, 21.639], [9.022, 9.525, 15.329], [6.112, 7.832, 21.928], [8.505, 1.19, 19.011], [6.111, 0.832, 21.927], [3.741, 8.692, 18.908], [7.225, 6.082, 21.642], [9.993, 7.838, 23.398], [9.879, 7.658, 15.87], [3.447, 2.582, 23.03], [4.697, 2.588, 21.445], [4.742, 4.336, 23.4], [4.743, 0.834, 23.4], [4.696, 6.091, 21.444], [9.631, 4.119, 16.205], [1.936, 0.548, 16.163], [3.384, 4.767, 12.581], [4.553, 8.844, 14.722], [2.285, 2.469, 11.824], [1.474, 3.41, 14.992], [7.972, 5.268, 12.837], [7.186, 2.972, 17.153], [8.658, 3.948, 19.305], [1.204, 5.551, 16.745], [4.108, 5.162, 15.017], [2.071, 7.851, 14.531], [1.904, 5.792, 14.292], [5.976, 7.917, 13.146], [0.534, 0.738, 13.1], [5.09, 4.254, 16.879], [1.125, 3.77, 16.658], [10.121, 0.791, 15.182], [6.03, 6.117, 17.962], [9.191, 5.899, 15.706]]}, "run_times": ["melt and quench of 2 cells with the learned potential PET-MAD, 64 runs (164 atoms): 2,000 to 4,723 s each on 4 vCPUs (AMD EPYC, Intel Xeon).", "r²SCAN relaxation, 128 runs (164 atoms): 108 to 701 s each on 16 vCPUs (AMD EPYC, Intel Xeon).", "HSE06 single point, 4 runs (164 atoms): 412 to 460 s each on 16 vCPUs (AMD EPYC)."]}